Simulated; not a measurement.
{"formula": "Na2TlNiO4", "space_group": "P2/m", "property": "electric field gradients and quadrupole couplings", "method": {"name": "r²SCAN+U (U = 2.4 eV on Ni)", "program": "our DFT code", "known_error": "In our tests on 74 crystals, none a known magnet or with a U, 83 quadrupole couplings lay typically 10% from the measured ones, but small ones can be far off, and in four salts with nearly degenerate d orbitals Fe's Mössbauer splittings were mostly 1.6 to 3 times too large."}, "notes": ["The gradients are for atoms at rest. Vzz is the tensor's principal value of largest size. A coupling is the size of eQVzz/h, for the isotope's tabulated quadrupole moment Q (Stone, IAEA, INDC(NDS)-0833, 2021). A site's number counts its element's sites in the structure's order.", "Spin–orbit coupling is left out, which can move the gradients at and beside Tl. In our tests it moved some heavy elements' by next to nothing, and Bi's in Bi₂Se₃ by over half.", "The gradient at Ni is less sure than the known error says. In our repeats of gradients over 0.3 × 10²¹ V/m² that passed our other checks, our DFT code's and VASP's sizes differed by over a quarter at 17 of 48 sites of Ni and 12 of 44 of Ir, against 4% of all others.", "We haven't compared a gradient at Tl with measurement, so the known error doesn't cover it.", "The gradients are those of the magnetic state, whose order, uneven filling of the orbitals or slight distortion can give a site a gradient or an asymmetry that the structure's symmetry forbids. Where it makes a site's atoms differ, the largest is given. An NQR line leaves out the hyperfine field of that order, which would split it.", "The remaining notes are on the crystal's structure and ground state.", "r²SCAN+U can choose the wrong magnetic order, or give one to a crystal that really has none."], "caution": "Some of these results are doubtful; see the notes after them.", "values": {"sites": {"Na1": {"Vzz_1e21_V_per_m2": 1.03, "asymmetry": 0.74, "Vzz_axis": "towards a neighbouring O", "isotope": "23Na", "quadrupole_coupling_size_MHz": 2.6, "highest_NQR_line_MHz": 1.41}, "Na2": {"Vzz_1e21_V_per_m2": -1.21, "asymmetry": 0.97, "isotope": "23Na", "quadrupole_coupling_size_MHz": 3.04, "highest_NQR_line_MHz": 1.74}, "Tl": {"Vzz_1e21_V_per_m2": -22.2, "asymmetry": 0.34}, "Ni": {"Vzz_1e21_V_per_m2": -2.85, "asymmetry": 0.95, "isotope": "61Ni", "quadrupole_coupling_size_MHz": 11.2, "highest_NQR_line_MHz": 6.37}, "O1": {"Vzz_1e21_V_per_m2": 7.96, "asymmetry": 0.09, "isotope": "17O", "quadrupole_coupling_size_MHz": 4.93, "highest_NQR_line_MHz": 1.47}, "O2": {"Vzz_1e21_V_per_m2": -4.1, "asymmetry": 0.2, "isotope": "17O", "quadrupole_coupling_size_MHz": 2.54, "highest_NQR_line_MHz": 0.755}}}, "structure": {"cell": {"a": 5.457, "b": 3.222, "c": 5.615, "beta": 108.14}, "sites": [["Na", "1a", 0, 0, 0], ["Na", "1e", 0.5, 0.5, 0], ["Tl", "1f", 0, 0.5, 0.5], ["Ni", "1g", 0.5, 0, 0.5], ["O", "2m", 0.2848, 0, 0.71], ["O", "2n", 0.2805, 0.5, 0.2912]], "relaxed_in": "r²SCAN+U (U = 2.4 eV on Ni)", "starting_structure": "a calculated one from the Alexandria database"}, "ground_state": {"method": "r²SCAN+U", "program": "our DFT code", "energy_above_hull_meV_per_atom": 92, "magnetic_order": "antiferromagnetic", "kind_of_order_is_decided_in_this_method": false}, "notes_on_the_results": {"notes": ["At Tl, Ni, O1 and O2, a coarser mesh of k-points may change the gradient by up to a quarter, or by 0.04 × 10²¹ V/m² where it is small.", "Where the asymmetry is near 1, Vzz's sign and axis say little.", "The remaining notes are on the crystal's structure and ground state.", "The magnetic order is undecided, since the lowest states are too close to rank with confidence.", "The electrons with a U may settle in several states, and this is the lowest that a search found in this cell.", "The crystal comes out as a metal with its U, which suits insulators: a U favours moments, and an order of charges or orbitals that would open a gap can be missed."]}, "run_times": {"this_property": ["Our DFT code, r²SCAN+U single point with electric field gradients, 2 runs (16 atoms, spin-polarised): 18 s (8×8×8 k-mesh) and 43 s (10×10×10 k-mesh) on 16 vCPUs."]}}